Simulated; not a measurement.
{"material": "amorphous SiO₂/largely crystalline HfO₂ with an oxide layer of 50% Be and 50% Ce", "family": "dipole layers between amorphous silica and largely crystalline hafnia", "design": {"dopant": "Be", "codopant": "Ce", "share": 50}, "added_cations_1e14_per_cm2": {"Be": 3.63, "Ce": 3.63}, "method": "Learned potentials made this structure. NEP89 quenched the two films, and PET-MAD relaxed them, and then, with every mass set to 25 u, melted the middle of the stack at 5000 K, held it at 3200 K for 4.5 ps, cooled it to 1400 K in 9 ps and then to 100 K, and relaxed it. r²SCAN at 500 eV (PAW, Γ point, dipole correction) then relaxed it for up to 12 steps, towards 0.12 eV/Å. Atoms tagged 0 stayed where the potentials put them, and those tagged 2 moved as one body. The undoped stacks' and crystalline oxides' values were calculated beforehand in the DFT code, with the same PAW files. A threshold shift is the vacuum step of a blank, which is the same stack with a layer of HfO₂, less this stack's.", "check_against_measurements": "This method missed its check: for six elements, differences between mean shifts were 0.32 V off, where 0.25 was allowed and predicting no change gives 0.44. That supports a large change's direction, and not its size. The other quantities are unchecked. No measured shift was compared for Be. No measured shift was compared for Ce.", "limits": "There is no silicon channel, gate metal or fixed charge, and the layer was put at the interface by hand. The potentials have no explicit long-range electrostatics. PET-MAD's energies favour large dipoles more than r²SCAN's do, so it probably exaggerates differences between layers. The slab's free faces can set its gap. The melt's height is fixed by an assumed volume for each oxide, which the added thickness mostly repeats.", "note": "This is one small glass. Its step scatters from glass to glass by 0.6 to 1.2 V, depending on the layer, so only the mean of many is a prediction. A state's shares are as the DFT code divides it among the atoms, and another division would give other shares.", "zero_of_the_shifts": "The blank only adds HfO₂ to HfO₂, which should shift nothing, yet its vacuum step lies 0.26 ± 0.05 V from that of the stack with no layer, for an unknown cause. So the zero of these shifts is unsure by about that much, and those from the blank were mostly more negative than the measured ones.", "threshold_shift_of_all_cells_V": {"mean": -0.338, "standard_error": 0.061, "cells": 125, "mean_from_the_stack_with_no_layer": -0.088}, "r2SCAN": {"vacuum_step_hafnia_less_silica_eV": -1.991, "slab_gap_eV": 1.61, "highest_filled_state_shares": {"Si": 0.0, "O": 0.92, "Hf": 0.03, "Ce": 0.02, "Be": 0.02}, "lowest_empty_state_shares": {"Si": 0.0, "O": 0.03, "Hf": 0.0, "Ce": 0.97, "Be": 0.0}, "threshold_shift_V": 0.375, "largest_force_left_eV_per_angstrom": 0.092, "dopants": {"Be": {"effective_coordination_number": 2.93, "oxygen_bond_angstrom": 1.552, "share_of_its_oxygens_on_Si": 0.27, "share_of_its_oxygens_on_Hf": 0.55}, "Ce": {"effective_coordination_number": 4.69, "oxygen_bond_angstrom": 2.222, "share_of_its_oxygens_on_Si": 0.33, "share_of_its_oxygens_on_Hf": 0.47}}, "Si_O_Si_bridges": 44, "oxygens_on_one_Si": 9, "O_O_bonds": 0}, "structure_from_the_learned_potentials": {"cell_angstrom": [10.5, 10.5, 29.0], "elements": "Si O Si O O O O O O Si O O O O Si Si O Si O Si O O O O Si O Si Si O O Si O O Si Si Si O O O Si O Si O O O Si Si Si Si O O O O O O O O O O O Si Si O O Si O O Si O O O O Hf O O O O O O O O O O O Hf Hf Hf O Hf O O O O O Hf Hf O O Hf O Hf O O O Hf O O O O Hf Hf O O Hf O O O O Hf Hf O O Hf Hf O O Hf O O Hf O O O Hf Hf O O O Hf O Hf O Hf O O Ce Be Be O O O O O O O O Be O Be O O Ce Ce Ce", "tags": "11101010110010101110000110000110000010011010110111100110111000100001110011112122211211121222111221212222121122212221211121121112211112211221222211111111111111111111", "positions_angstrom": [[6.123, 0.686, 12.749], [10.458, 1.125, 10.624], [3.018, 8.345, 11.917], [9.895, 1.526, 6.386], [7.919, 4.93, 12.439], [2.95, 8.216, 5.664], [4.265, 7.466, 12.465], [3.954, 6.67, 9.089], [9.172, 2.884, 12.343], [10.161, 1.558, 12.168], [7.539, 0.433, 5.618], [5.524, 9.154, 5.589], [1.634, 7.441, 11.933], [8.316, 4.594, 8.03], [6.872, 8.839, 11.058], [4.426, 3.384, 8.912], [3.305, 3.61, 12.705], [7.231, 4.508, 9.211], [2.097, 2.559, 10.536], [0.412, 2.685, 6.929], [1.203, 8.597, 7.576], [1.874, 0.763, 8.554], [1.94, 2.366, 6.513], [7.455, 5.907, 10.008], [8.236, 6.144, 11.419], [10.326, 4.081, 6.364], [7.068, 9.426, 6.06], [8.041, 10.284, 8.659], [0.317, 2.795, 8.558], [5.796, 8.266, 10.009], [2.746, 9.669, 14.572], [9.375, 7.399, 7.61], [2.1, 6.208, 7.159], [9.219, 7.242, 5.992], [4.06, 9.236, 6.319], [2.875, 1.327, 7.364], [8.352, 9.363, 16.029], [3.12, 4.274, 8.584], [8.546, 5.795, 5.667], [7.554, 3.254, 11.952], [3.607, 8.388, 15.141], [1.636, 7.568, 6.386], [7.734, 7.663, 11.777], [5.764, 4.244, 8.559], [7.526, 3.386, 10.32], [4.669, 2.918, 12.073], [8.265, 1.59, 6.495], [4.351, 8.213, 9.324], [0.649, 6.9, 10.75], [4.663, 3.131, 10.488], [7.744, 9.91, 10.19], [0.289, 7.352, 5.459], [3.415, 0.221, 6.32], [9.872, 6.143, 11.36], [3.292, 8.849, 10.396], [9.588, 9.929, 8.323], [6.012, 3.53, 12.774], [6.164, 9.642, 12.272], [9.789, 0.343, 13.164], [7.849, 1.303, 8.074], [10.303, 8.498, 8.373], [2.657, 5.803, 8.633], [1.488, 5.949, 9.748], [7.112, 9.356, 7.692], [8.732, 4.411, 6.486], [4.313, 8.902, 7.87], [8.168, 8.371, 5.458], [1.07, 1.785, 9.596], [2.734, 9.564, 12.94], [0.066, 8.149, 9.913], [4.19, 2.051, 8.01], [7.878, 3.098, 5.993], [0.633, 4.672, 18.185], [4.648, 1.329, 12.398], [0.642, 5.919, 19.853], [1.364, 5.121, 13.718], [0.679, 4.221, 23.541], [2.448, 0.858, 17.748], [4.181, 4.221, 23.541], [0.68, 9.47, 23.542], [9.432, 1.812, 21.532], [4.166, 0.725, 19.949], [7.282, 4.184, 16.255], [7.68, 9.469, 23.541], [9.497, 7.331, 19.439], [7.772, 10.03, 17.881], [2.709, 1.995, 16.222], [4.182, 9.47, 23.541], [2.59, 7.24, 19.421], [5.931, 9.787, 21.722], [5.929, 1.814, 21.532], [9.432, 9.787, 21.721], [4.332, 3.133, 19.184], [7.087, 8.292, 18.573], [4.044, 4.618, 17.885], [2.43, 8.319, 23.112], [4.177, 7.03, 23.479], [9.412, 6.153, 17.875], [9.432, 3.07, 23.114], [0.677, 3.097, 19.62], [4.181, 5.655, 22.011], [7.683, 4.22, 23.542], [7.683, 7.028, 23.482], [4.182, 1.78, 23.488], [9.385, 2.061, 19.294], [2.43, 4.539, 21.723], [0.993, 8.386, 19.236], [6.31, 1.004, 17.558], [9.432, 4.534, 21.719], [5.931, 3.07, 23.115], [9.432, 8.319, 23.113], [7.422, 3.188, 19.277], [0.681, 7.028, 23.486], [4.182, 0.408, 22.016], [2.425, 7.065, 21.528], [2.464, 6.041, 17.764], [0.682, 1.779, 23.487], [5.829, 5.65, 17.945], [5.792, 7.102, 19.409], [4.927, 7.159, 14.31], [2.433, 1.817, 21.533], [2.263, 3.463, 17.772], [7.806, 4.804, 18.086], [2.431, 3.072, 23.116], [0.645, 0.585, 19.846], [9.457, 3.592, 17.918], [2.438, 1.94, 19.39], [5.932, 4.537, 21.723], [5.932, 7.063, 21.53], [5.858, 1.755, 19.413], [7.658, 0.639, 19.84], [4.403, 3.232, 16.343], [9.298, 0.935, 17.605], [7.682, 0.405, 22.014], [0.68, 5.657, 22.012], [3.347, 0.585, 15.004], [4.086, 5.749, 19.877], [7.681, 1.778, 23.484], [0.682, 0.407, 22.015], [8.748, 2.244, 14.999], [7.683, 5.654, 22.012], [9.434, 7.062, 21.53], [5.931, 8.32, 23.111], [2.432, 9.791, 21.724], [9.635, 7.27, 14.959], [6.495, 2.421, 15.625], [2.903, 4.813, 13.684], [2.062, 2.872, 11.988], [3.82, 5.571, 14.647], [9.37, 9.244, 18.906], [4.213, 8.268, 19.152], [7.734, 6.031, 19.881], [0.941, 2.345, 12.852], [0.861, 2.18, 15.522], [0.495, 5.003, 16.123], [1.236, 9.372, 15.159], [0.303, 9.743, 19.185], [6.758, 7.418, 14.906], [8.159, 7.93, 15.251], [6.332, 0.761, 14.358], [7.23, 1.561, 11.984], [1.072, 6.884, 15.198], [10.203, 3.785, 14.416], [9.891, 0.366, 15.313]]}, "structure_after_r2SCAN": {"cell_angstrom": [10.5, 10.5, 29.0], "elements": "Si O Si O O O O O O Si O O O O Si Si O Si O Si O O O O Si O Si Si O O Si O O Si Si Si O O O Si O Si O O O Si Si Si Si O O O O O O O O O O O Si Si O O Si O O Si O O O O Hf O O O O O O O O O O O Hf Hf Hf O Hf O O O O O Hf Hf O O Hf O Hf O O O Hf O O O O Hf Hf O O Hf O O O O Hf Hf O O Hf Hf O O Hf O O Hf O O O Hf Hf O O O Hf O Hf O Hf O O Ce Be Be O O O O O O O O Be O Be O O Ce Ce Ce", "tags": "11101010110010101110000110000110000010011010110111100110111000100001110011112122211211121222111221212222121122212221211121121112211112211221222211111111111111111111", "positions_angstrom": [[6.018, 0.638, 12.733], [10.481, 1.058, 10.578], [2.952, 8.328, 11.898], [9.895, 1.526, 6.386], [7.921, 4.873, 12.452], [2.95, 8.216, 5.664], [4.168, 7.437, 12.507], [3.954, 6.67, 9.089], [9.128, 2.83, 12.178], [10.136, 1.518, 12.091], [7.539, 0.433, 5.618], [5.524, 9.154, 5.589], [1.588, 7.407, 11.914], [8.316, 4.594, 8.03], [6.864, 8.815, 11.034], [4.426, 3.384, 8.912], [3.238, 3.629, 12.712], [7.226, 4.491, 9.198], [2.082, 2.564, 10.531], [0.412, 2.685, 6.929], [1.203, 8.597, 7.576], [1.874, 0.763, 8.554], [1.94, 2.366, 6.513], [7.438, 5.87, 10.03], [8.216, 6.118, 11.429], [10.326, 4.081, 6.364], [7.068, 9.426, 6.06], [8.041, 10.284, 8.659], [0.317, 2.795, 8.558], [5.8, 8.226, 9.991], [2.542, 9.669, 14.519], [9.375, 7.399, 7.61], [2.1, 6.208, 7.159], [9.219, 7.242, 5.992], [4.06, 9.236, 6.319], [2.875, 1.327, 7.364], [8.083, 9.378, 15.905], [3.12, 4.274, 8.584], [8.546, 5.795, 5.667], [7.486, 3.201, 11.916], [3.42, 8.414, 15.113], [1.636, 7.568, 6.386], [7.725, 7.643, 11.777], [5.764, 4.244, 8.559], [7.45, 3.344, 10.298], [4.595, 2.929, 12.063], [8.265, 1.59, 6.495], [4.349, 8.208, 9.317], [0.612, 6.866, 10.728], [4.638, 3.128, 10.489], [7.741, 9.901, 10.193], [0.289, 7.352, 5.459], [3.415, 0.221, 6.32], [9.853, 6.09, 11.367], [3.29, 8.839, 10.396], [9.588, 9.929, 8.323], [5.946, 3.536, 12.763], [6.084, 9.618, 12.207], [9.676, 0.346, 13.092], [7.849, 1.303, 8.074], [10.303, 8.498, 8.373], [2.657, 5.803, 8.633], [1.47, 5.932, 9.734], [7.112, 9.356, 7.692], [8.732, 4.411, 6.486], [4.313, 8.902, 7.87], [8.168, 8.371, 5.458], [1.076, 1.78, 9.578], [2.611, 9.558, 12.89], [0.02, 8.122, 9.915], [4.19, 2.051, 8.01], [7.878, 3.098, 5.993], [0.164, 4.678, 17.981], [4.563, 1.343, 12.416], [0.2, 5.946, 19.649], [1.254, 5.13, 13.714], [0.199, 4.276, 23.34], [2.018, 0.895, 17.587], [3.7, 4.277, 23.34], [0.2, 9.526, 23.341], [8.952, 1.867, 21.331], [3.714, 0.805, 19.753], [6.822, 4.254, 16.081], [7.2, 9.524, 23.34], [9.092, 7.326, 19.254], [7.305, 10.076, 17.68], [2.353, 2.004, 16.064], [3.701, 9.525, 23.34], [2.098, 7.287, 19.214], [5.451, 9.842, 21.521], [5.449, 1.869, 21.331], [8.951, 9.842, 21.52], [3.886, 3.2, 18.938], [6.374, 8.444, 18.212], [3.591, 4.689, 17.607], [1.949, 8.375, 22.911], [3.697, 7.085, 23.278], [8.951, 6.186, 17.672], [8.951, 3.125, 22.913], [0.236, 3.134, 19.415], [3.701, 5.71, 21.81], [7.202, 4.276, 23.341], [7.203, 7.084, 23.281], [3.702, 1.835, 23.287], [8.938, 2.094, 19.121], [1.95, 4.594, 21.522], [0.496, 8.442, 19.001], [5.92, 1.117, 17.344], [8.951, 4.589, 21.518], [5.451, 3.125, 22.914], [8.951, 8.374, 22.912], [6.933, 3.278, 19.11], [0.2, 7.083, 23.284], [3.702, 0.463, 21.815], [1.945, 7.121, 21.327], [1.977, 6.141, 17.485], [0.201, 1.834, 23.286], [5.358, 5.725, 17.734], [5.288, 7.183, 19.194], [4.757, 7.15, 14.363], [1.952, 1.872, 21.332], [1.826, 3.526, 17.553], [7.332, 4.87, 17.906], [1.95, 3.127, 22.915], [0.124, 0.614, 19.657], [8.975, 3.633, 17.765], [2.025, 2.01, 19.197], [5.452, 4.593, 21.522], [5.451, 7.118, 21.329], [5.411, 1.836, 19.204], [7.198, 0.698, 19.634], [4.021, 3.226, 16.17], [8.907, 0.957, 17.44], [7.202, 0.46, 21.813], [0.2, 5.712, 21.811], [3.117, 0.607, 14.924], [3.584, 5.8, 19.641], [7.2, 1.834, 23.283], [0.202, 0.462, 21.814], [8.436, 2.35, 14.815], [7.203, 5.709, 21.811], [8.954, 7.118, 21.329], [5.45, 8.375, 22.91], [1.952, 9.846, 21.523], [9.457, 7.368, 14.807], [6.154, 2.482, 15.398], [2.782, 4.811, 13.711], [2.008, 2.883, 11.973], [3.636, 5.572, 14.744], [8.8, 9.227, 18.794], [3.687, 8.339, 19.016], [7.252, 6.164, 19.658], [0.872, 2.342, 12.805], [0.501, 2.178, 15.374], [0.023, 5.021, 15.93], [1.026, 9.376, 15.076], [-0.255, 9.774, 19.016], [6.61, 7.367, 14.858], [7.981, 7.953, 15.151], [6.196, 0.643, 14.345], [7.134, 1.541, 12.02], [0.865, 6.898, 15.12], [9.943, 3.808, 14.202], [9.586, 0.393, 15.229]]}, "run_times": ["melt and quench of 2 cells with the learned potential PET-MAD, 64 runs (164 atoms): 2,115 to 5,025 s each on 4 vCPUs (AMD EPYC, Intel Xeon).", "r²SCAN relaxation, 128 runs (164 atoms): 393 to 2,494 s each on 16 vCPUs (AMD EPYC, Intel Xeon).", "HSE06 single point, 4 runs (164 atoms): 397 to 763 s each on 16 vCPUs (AMD EPYC)."]}